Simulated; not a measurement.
{"formula": "RhIrCuGe", "space_group": "F-43m", "property": "relaxed structure and formation energy", "method": {"name": "r²SCAN", "program": "our DFT code", "known_error": "On alloys and other crystals with few anions or none in our tests, it missed measured formation enthalpies by 0.05 eV per atom and volumes by 1.5% on average. Its competing phases and elements may have used any of our builds. Put on one zero, their energies agreed within 0.13 meV per atom in nine of ten, but about one magnetic run in fifty ended in another state."}, "notes": ["A learned potential took the relaxation's first steps, and DFT finished it. No distortion of lower symmetry was looked for, except any that an order of spins or orbitals brings, so the crystal may be unstable against one.", "The values with spin–orbit coupling rest on a further run, with no atom moved. All the others leave it out. In our tests on six compounds, our DFT code and VASP differed by 0.01 eV per atom on average in the coupling's effect on the formation energy.", "The hull is built from a list of measured and predicted phases of these elements, in the same method. Most of those were relaxed by a learned potential and then loosely by DFT, which in a few left the potential's cell as it was.", "In our tests the cohesive energies of 22 transition metals missed by 0.4 eV per atom on average, and a compound carries its elements' errors in proportion.", "The states at the Fermi level are averaged over about 0.1 eV.", "The formation energy is relative to fcc Rh, fcc Ir, fcc Cu and diamond Ge.", "Our list of phases has no other structure of this formula, so none was compared."], "structure": {"cell": {"a": 5.953}, "sites": [["Rh", "4a", 0, 0, 0], ["Ir", "4b", 0.5, 0.5, 0.5], ["Cu", "4c", 0.25, 0.25, 0.25], ["Ge", "4d", 0.75, 0.75, 0.75]], "relaxed_in": "r²SCAN", "before_relaxation": {"source": "a calculated one from the Alexandria database", "space_group": "F-43m", "cell": {"a": 6.023}, "sites": [["Rh", "4a", 0, 0, 0], ["Ir", "4b", 0.5, 0.5, 0.5], ["Cu", "4c", 0.25, 0.25, 0.25], ["Ge", "4d", 0.75, 0.75, 0.75]]}}, "values": {"formation_energy_eV_per_atom": -0.249, "energy_above_hull_meV_per_atom": 33, "cohesive_energy_eV_per_atom": 5.33, "band_gap_eV": 0.0, "states_at_fermi_level_per_eV_per_atom": 0.31, "unenhanced_sommerfeld_coefficient_mJ_per_K2_per_mol_of_atoms": 0.74, "density_g_per_cm3": 13.58, "volume_Å3_per_atom": 13.19, "magnetic_order": "none", "formation_energy_with_spin_orbit_eV_per_atom": -0.238, "band_gap_with_spin_orbit_eV": 0.0, "states_at_fermi_level_with_spin_orbit_per_eV_per_atom": 0.33, "dimensions_of_bonding": 3, "is_polar": false, "nearest_neighbours_Å": {"Ir–Cu": 2.58, "Rh–Cu": 2.58, "Rh–Ge": 2.58}, "neighbours": {"Rh": "4 Cu at 2.58 Å, 4 Ge at 2.58 Å and 6 Ir at 2.98 Å", "Ir": "4 Cu at 2.58 Å, 4 Ge at 2.58 Å and 6 Rh at 2.98 Å", "Cu": "4 Ir at 2.58 Å, 4 Rh at 2.58 Å and 6 Ge at 2.98 Å", "Ge": "4 Rh at 2.58 Å, 4 Ir at 2.58 Å and 6 Cu at 2.98 Å"}, "lowest_mixture_of_other_formulas": [{"formula": "Rh2CuGe", "space_group": "Fm-3m", "share_of_atoms": 0.333, "formation_energy_eV_per_atom": -0.393, "structure_is_from": "the Materials Project"}, {"formula": "RhIrGe2", "space_group": "Pmn2_1", "share_of_atoms": 0.333, "formation_energy_eV_per_atom": -0.454, "structure_is_from": "OQMD"}, {"formula": "Cu", "share_of_atoms": 0.167}, {"formula": "Ir", "share_of_atoms": 0.167}], "energy_above_that_mixture_meV_per_atom": 33}, "notes_on_the_results": {"notes": ["No lower state came from starting with parallel or opposed spins."]}, "run_times": {"relaxation_and_ground_state": ["The learned potential PET-MAD, first guess at the structure, which DFT may not use (4 atoms): 16 s on 4 vCPUs (AMD EPYC).", "Our DFT code, r²SCAN single point, 8 runs: from 5 s (4 atoms, 9×9×9 k-mesh, light settings) to 23 s (8 atoms, 432 k-points, spin-polarised, light settings) on 4 vCPUs (AMD EPYC), summing to 83 s.", "Our DFT code, r²SCAN relaxation, 2 runs (4 atoms, 4 steps): 8 s (9×9×9 k-mesh) and 18 s (16×16×16 k-mesh) on 4 vCPUs (AMD EPYC).", "Our DFT code, r²SCAN single point with band energies (4 atoms, 1,024 k-points, bands at 145 k-points): 11 s on 4 vCPUs (AMD EPYC).", "Our DFT code, r²SCAN single point with density of states (4 atoms, 14×14×14 k-mesh): 12 s on 4 vCPUs (AMD EPYC).", "Our DFT code, r²SCAN+SOC single point with density of states (4 atoms, 14×14×14 k-mesh): 13 s on 16 vCPUs (AMD EPYC).", "Together these used 13 vCPU-minutes."]}}